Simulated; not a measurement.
{"formula": "BaS", "space_group": "Fm-3m", "property": "the elastic constants, and the bulk, shear and Young's moduli, in HSE06", "method": {"name": "small strains in HSE06, starting from the crystal as relaxed in HSE06", "program": "dft", "run_in": "HSE06", "as_run": ["The DFT code strained the relaxed crystal in HSE06. Its stresses are corrected for a coarse k-mesh by runs of r²SCAN."], "in_general": "The crystal is relaxed in HSE06, with D3 dispersion if its ground state is in HSE06+D3 or has layers, chains or molecules, and strained slightly along each independent direction, in its magnetic order. Each cell's atoms are relaxed on a coarse k-mesh, and r²SCAN's change of stress on a fine one corrects for that, except in magnetic, correlated or nearly gapless insulators. The moduli are Hill's means at 0 K. The DFT code relaxes the crystal and each strained cell's atoms, and gives the stresses. Our own scripts combine them and fit the constants."}, "notes": ["The DFT code strained the relaxed crystal in HSE06. Its stresses are corrected for a coarse k-mesh by runs of r²SCAN."], "structure": {"cell": {"a": 6.405}, "sites": [["Ba", "4a", 0, 0, 0], ["S", "4b", 0.5, 0.5, 0.5]], "relaxed_in": "HSE06", "starting_structure": "a measured one from the Crystallography Open Database"}, "values": {"bulk_modulus_in_HSE06_in_GPa": 44, "shear_modulus_in_HSE06_in_GPa": 26, "Young's_modulus_in_HSE06_in_GPa": 65}, "notes_on_the_results": {"notes": ["Elastic constants in GPa (atoms relaxed under strains of about 1%): C₁₁ = 96.5, C₁₂ = 18.5, C₄₄ = 19.7.", "A polycrystal, by Hill's mean: bulk modulus 44.5 GPa, shear modulus 26.0 GPa, Young's modulus 65.3 GPa, Poisson's ratio 0.26.", "Held at the hybrid's lattice and not its own, and with its atoms relaxed, r²SCAN gives a bulk modulus of 46.5 GPa and a shear modulus of 26.3 GPa."]}, "run_times": {"this_calculation": ["r²SCAN relaxation in a fixed cell for the elastic constants, 3 runs (2 atoms, 7×7×7 k-mesh, 1 step): 2 to 14 s each on 4 vCPUs (Intel Xeon), summing to 19 s.", "HSE06 relaxation in a fixed cell for the elastic constants, 2 runs (2 atoms, 4×4×4 k-mesh, 1 step): 12 s each on 16 vCPUs (Intel Xeon).", "r²SCAN single point for the elastic constants, 4 runs (2 atoms): from 1 s (4×4×4 k-mesh) to 2 s (7×7×7 k-mesh) on 4 vCPUs (Intel Xeon), summing to 6 s.", "Together these used 8.1 vCPU-minutes."]}}